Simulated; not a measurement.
{"material": "amorphous Ti₀.₇Si₀.₃O₂ on InAlAs₂", "family": "amorphous insulators on silicon, germanium and other cubic channels", "design": {"channel": "InAlAs2", "host": "Ti", "guest": "Si", "share": 0.3, "nitrogen": 0}, "what": "one cell of amorphous Ti₀.₇Si₀.₃O₂", "formula": "Ti25O72Si11", "method": "Quenched from the melt with the learned potential PET-MAD, which also gave the vibrations, and relaxed with its cell in r²SCAN (our DFT code). The gap with vibrations is from one snapshot, so its difference from the gap at rest is noisy. A gap is at Γ. It passes over one filled level for every 20 anions, and up to as many empty ones that are spread over fewer than ten atoms. The number of empty levels that are passed over is 1 in r²SCAN, 1 in HSE06, and in dielectric-dependent PBE0 1 at rest and 3 in the snapshot. So those four gaps may not all end on the same level. With 1 empty level passed over in each, and the same filled ones, the gaps would be 3.80, 5.03, 6.45 and 6.22 eV. Our DFT code is version 0.2.0, and VASP is version 6.6.1, in our patched build r10. PET-MAD gives forces in two ways, as the gradient of its energy and by a quicker direct prediction, which needn't agree with it. This cell was quenched with the gradient, and the glasses in the method's own check against measurements with the direct forces. The optical permittivity is from r²SCAN in VASP.", "check_against_measurements": {"summary": "This method failed its check, against internal photoemission from one group on 12 channels and photoemission from seven groups on silicon. Between channels, a change in the insulator's conduction edge over the channel's valence edge was 0.68 eV off (root mean square), where 0.5 was allowed and predicting no change gives 0.70. A change of insulator was 0.69 eV off for electrons, against 0.64, and 0.87 for holes, against 0.92. Without silica, both were about twice as far off as predicting no change. Against internal photoemission, the conduction edges of insulators other than silica lay 0.5 eV too low on silicon, on average, and 0.5 eV too high on germanium. Barriers for holes were 0.7 eV too high on average, and Al₂O₃'s and HfO₂'s on silicon 0.9 to 2.3 eV too high. Nine of the alloy channels weren't compared, SiGe among them. The channel's gap, which the barrier for electrons subtracts, is unchecked, as are the density, the permittivity and the bonds.", "properties": {}}, "caveats": ["By our own rule, a cell is partly crystallised if its cations' strongest Bragg peak is over half a perfect crystal's. Glassy ones have 0.15 to 0.4 of it, and some lie between.", "The hybrid's gaps of these glasses can miss those of real films by about 2 eV either way. Silica's is 9.9 eV against a measured 8.9 (Afanas'ev and Stesmans, 2000)."], "quench_ps": 14.1, "partly_crystallised": false, "density_g_cm3": 2.489, "optical_permittivity_zz": 3.19, "gap_ev": {"r2scan": 3.799, "hse06": 5.033, "dielectric_dependent_pbe0": 6.446, "dielectric_dependent_pbe0_with_vibrations": 6.31}, "cations": {"Si": {"anions_around": 4.0, "median_bond_angstrom": 1.621}, "Ti": {"anions_around": 4.52, "median_bond_angstrom": 1.827}}, "largest_force_left_ev_angstrom": 0.018, "structure_from_learned_potential": {"lattice_angstrom": [[12.202, 0.0, 0.0], [0.0, 12.202, 0.0], [0.0, 0.0, 12.202]], "sites_fractional": [["O", 0.9801, 0.5032, 0.9634], ["O", 0.2207, 0.4091, 0.392], ["O", 0.2999, 0.6138, 0.4925], ["O", 0.7268, 0.7707, 0.5923], ["O", 0.4084, 0.9242, 0.2418], ["O", 0.559, 0.1695, 0.6839], ["Ti", 0.932, 0.2946, 0.0973], ["Ti", 0.9479, 0.9077, 0.9051], ["Ti", 0.3889, 0.6645, 0.7763], ["O", 0.3181, 0.307, 0.1651], ["Ti", 0.5086, 0.4784, 0.9395], ["O", 0.7934, 0.3297, 0.1288], ["O", 0.9791, 0.184, 0.1803], ["Ti", 0.5349, 0.3087, 0.6379], ["Ti", 0.6429, 0.0925, 0.7748], ["O", 0.639, 0.3908, 0.9228], ["Si", 0.3087, 0.1769, 0.1362], ["O", 0.2577, 0.8482, 0.5763], ["O", 0.9443, 0.8206, 0.0261], ["O", 0.9898, 0.5629, 0.7625], ["Si", 0.8872, 0.1707, 0.858], ["Si", 0.4859, 0.9952, 0.1619], ["Ti", 0.4474, 0.9168, 0.913], ["O", 0.8756, 0.0451, 0.8998], ["O", 0.9561, 0.1771, 0.7443], ["O", 0.1034, 0.6093, 0.1106], ["Ti", 0.1141, 0.8809, 0.6055], ["O", 0.1471, 0.1296, 0.8238], ["O", 0.4988, 0.9249, 0.05], ["O", 0.4422, 0.7144, 0.6456], ["Si", 0.789, 0.5997, 0.3281], ["O", 0.4045, 0.5386, 0.0431], ["O", 0.121, 0.6165, 0.3482], ["O", 0.696, 0.6702, 0.395], ["Ti", 0.8444, 0.7829, 0.1336], ["O", 0.1879, 0.4398, 0.0071], ["Si", 0.7182, 0.3564, 0.8249], ["O", 0.592, 0.6083, 0.9774], ["O", 0.3145, 0.9775, 0.9174], ["Si", 0.9046, 0.5264, 0.8575], ["O", 0.9357, 0.2472, 0.9538], ["O", 0.619, 0.2769, 0.2872], ["O", 0.8721, 0.84, 0.7942], ["Ti", 0.184, 0.5313, 0.4719], ["Ti", 0.743, 0.8433, 0.7219], ["Si", 0.0811, 0.1392, 0.7082], ["Si", 0.3892, 0.796, 0.2692], ["O", 0.2554, 0.1825, 0.0117], ["O", 0.8141, 0.6181, 0.8867], ["O", 0.5457, 0.0158, 0.8484], ["Ti", 0.4742, 0.5685, 0.1635], ["O", 0.7546, 0.2162, 0.8302], ["Ti", 0.1051, 0.6247, 0.6928], ["Ti", 0.335, 0.3701, 0.3027], ["O", 0.46, 0.5368, 0.8129], ["O", 0.7272, 0.7855, 0.0462], ["O", 0.2443, 0.6351, 0.7546], ["O", 0.3873, 0.3344, 0.6398], ["O", 0.2222, 0.1248, 0.2216], ["O", 0.4702, 0.714, 0.2041], ["O", 0.6484, 0.8812, 0.4208], ["O", 0.4177, 0.3508, 0.9431], ["Ti", 0.9078, 0.9312, 0.3421], ["Si", 0.0765, 0.4922, 0.0541], ["O", 0.4016, 0.4963, 0.2759], ["O", 0.6049, 0.0147, 0.2173], ["O", 0.2324, 0.3438, 0.8138], ["O", 0.0448, 0.8454, 0.4814], ["O", 0.898, 0.5993, 0.4044], ["O", 0.0084, 0.7724, 0.2722], ["O", 0.0237, 0.4043, 0.1394], ["Si", 0.5474, 0.242, 0.3925], ["Ti", 0.0831, 0.0791, 0.193], ["O", 0.0792, 0.0228, 0.6446], ["O", 0.6488, 0.7843, 0.8173], ["O", 0.0351, 0.996, 0.3036], ["O", 0.2619, 0.7668, 0.2372], ["O", 0.8167, 0.6537, 0.2098], ["O", 0.1755, 0.4701, 0.6162], ["O", 0.7494, 0.4745, 0.3169], ["Ti", 0.2391, 0.3432, 0.6693], ["O", 0.07, 0.6267, 0.5397], ["O", 0.7154, 0.9904, 0.7006], ["Ti", 0.1772, 0.0322, 0.9301], ["O", 0.8552, 0.8087, 0.4274], ["Ti", 0.6946, 0.6959, 0.9324], ["O", 0.4161, 0.7783, 0.8688], ["O", 0.5755, 0.1147, 0.4203], ["O", 0.0973, 0.0191, 0.0593], ["O", 0.6484, 0.3724, 0.7134], ["O", 0.8299, 0.9023, 0.2195], ["Ti", 0.6633, 0.0138, 0.3551], ["Ti", 0.1304, 0.6986, 0.2256], ["Ti", 0.276, 0.3313, 0.9556], ["Ti", 0.688, 0.3868, 0.2161], ["O", 0.0881, 0.9263, 0.8677], ["Si", 0.7271, 0.7815, 0.4606], ["O", 0.076, 0.7698, 0.6973], ["O", 0.145, 0.2307, 0.6357], ["O", 0.58, 0.315, 0.4989], ["O", 0.8099, 0.037, 0.3819], ["O", 0.8367, 0.416, 0.8215], ["O", 0.5914, 0.4736, 0.149], ["Ti", 1.0, 0.7053, 0.4213], ["O", 0.4124, 0.7873, 0.4001], ["Ti", 0.3562, 0.7474, 0.5295], ["O", 0.4239, 0.1113, 0.138], ["O", 0.4187, 0.267, 0.3696]]}, "structure_after_r2scan": {"lattice_angstrom": [[11.794, 0.316, -0.053], [0.316, 12.151, -0.084], [-0.053, -0.084, 12.382]], "sites_fractional": [["O", 0.9641, 0.5196, 0.9681], ["O", 0.219, 0.3953, 0.4039], ["O", 0.3077, 0.6071, 0.4909], ["O", 0.7317, 0.7737, 0.6154], ["O", 0.4056, 0.9177, 0.2291], ["O", 0.5664, 0.1727, 0.6755], ["Ti", 0.9364, 0.3003, 0.0932], ["Ti", 0.96, 0.9184, 0.932], ["Ti", 0.3891, 0.669, 0.7721], ["O", 0.3088, 0.2972, 0.1717], ["Ti", 0.5048, 0.4879, 0.9509], ["O", 0.7923, 0.3449, 0.1167], ["O", 0.9729, 0.1888, 0.1812], ["Ti", 0.5441, 0.3101, 0.6226], ["Ti", 0.6472, 0.1027, 0.7781], ["O", 0.6394, 0.403, 0.9176], ["Si", 0.3074, 0.1706, 0.1282], ["O", 0.255, 0.8379, 0.582], ["O", 0.9483, 0.84, 0.056], ["O", 0.9889, 0.5699, 0.7662], ["Si", 0.893, 0.1781, 0.8587], ["Si", 0.4928, 0.9845, 0.1578], ["Ti", 0.4703, 0.9143, 0.9079], ["O", 0.8792, 0.0558, 0.9032], ["O", 0.9599, 0.1818, 0.7451], ["O", 0.1053, 0.6098, 0.1082], ["Ti", 0.106, 0.879, 0.594], ["O", 0.1627, 0.1166, 0.8071], ["O", 0.5154, 0.9139, 0.0457], ["O", 0.4515, 0.7064, 0.6429], ["Si", 0.771, 0.5995, 0.3341], ["O", 0.3854, 0.5586, 0.0467], ["O", 0.1256, 0.6083, 0.3448], ["O", 0.6901, 0.665, 0.4236], ["Ti", 0.8429, 0.7906, 0.1576], ["O", 0.1804, 0.4403, 0.9867], ["Si", 0.7177, 0.3667, 0.8185], ["O", 0.5844, 0.6213, 0.9868], ["O", 0.3293, 0.9771, 0.9247], ["Si", 0.8968, 0.5376, 0.8548], ["O", 0.9464, 0.2556, 0.9509], ["O", 0.6283, 0.2709, 0.2754], ["O", 0.8726, 0.8447, 0.8308], ["Ti", 0.1887, 0.5266, 0.4727], ["Ti", 0.7478, 0.8471, 0.7469], ["Si", 0.0847, 0.1377, 0.6995], ["Si", 0.389, 0.7955, 0.2726], ["O", 0.2549, 0.1837, 0.0047], ["O", 0.797, 0.6322, 0.8726], ["O", 0.5472, 0.0367, 0.8539], ["Ti", 0.4562, 0.5638, 0.1686], ["O", 0.7569, 0.2272, 0.8291], ["Ti", 0.0991, 0.6294, 0.6892], ["Ti", 0.3318, 0.3586, 0.306], ["O", 0.4562, 0.5412, 0.8217], ["O", 0.7313, 0.7912, 0.0586], ["O", 0.2377, 0.6466, 0.7496], ["O", 0.3905, 0.3365, 0.6187], ["O", 0.219, 0.1089, 0.2026], ["O", 0.4762, 0.7045, 0.2183], ["O", 0.6518, 0.8807, 0.4375], ["O", 0.4171, 0.3587, 0.9552], ["Ti", 0.9308, 0.9196, 0.3619], ["Si", 0.0723, 0.4965, 0.0477], ["O", 0.3869, 0.4882, 0.277], ["O", 0.6101, 0.9993, 0.2206], ["O", 0.2459, 0.3337, 0.7992], ["O", 0.0491, 0.8493, 0.4607], ["O", 0.8954, 0.5787, 0.3927], ["O", 0.993, 0.7618, 0.2708], ["O", 0.0298, 0.4079, 0.1336], ["Si", 0.5656, 0.2347, 0.3841], ["Ti", 0.0749, 0.0724, 0.1764], ["O", 0.0737, 0.0231, 0.6327], ["O", 0.6342, 0.818, 0.8421], ["O", 0.0353, 0.9811, 0.2785], ["O", 0.2586, 0.7642, 0.2402], ["O", 0.7935, 0.6642, 0.2243], ["O", 0.1746, 0.4741, 0.6178], ["O", 0.7167, 0.4833, 0.3074], ["Ti", 0.2407, 0.3396, 0.6575], ["O", 0.0653, 0.6246, 0.5345], ["O", 0.7267, 0.9921, 0.7143], ["Ti", 0.1835, 0.0264, 0.92], ["O", 0.8591, 0.7895, 0.4448], ["Ti", 0.6844, 0.7113, 0.9453], ["O", 0.4153, 0.7821, 0.8607], ["O", 0.6034, 0.109, 0.411], ["O", 0.0768, 0.0282, 0.0355], ["O", 0.6466, 0.3801, 0.7071], ["O", 0.8104, 0.8994, 0.2558], ["Ti", 0.6879, 0.9934, 0.3523], ["Ti", 0.1284, 0.6935, 0.2267], ["Ti", 0.2757, 0.3271, 0.943], ["Ti", 0.6776, 0.387, 0.2044], ["O", 0.0992, 0.9133, 0.8692], ["Si", 0.7279, 0.7769, 0.4848], ["O", 0.0531, 0.7751, 0.6803], ["O", 0.1449, 0.228, 0.6268], ["O", 0.5986, 0.3108, 0.4879], ["O", 0.8338, 0.0241, 0.4111], ["O", 0.8374, 0.4254, 0.8155], ["O", 0.568, 0.4584, 0.1257], ["Ti", 0.9888, 0.6879, 0.4175], ["O", 0.4087, 0.7955, 0.4025], ["Ti", 0.3617, 0.7407, 0.5282], ["O", 0.4294, 0.1038, 0.1297], ["O", 0.4295, 0.2576, 0.3664]]}, "run_times": ["r²SCAN and HSE06 on the channel's crystal in our DFT code (8 atoms): 322 s on 16 vCPUs (Intel Xeon).", "melt and quench of the insulator on the channel with PET-MAD, 10 runs (250 atoms): 665 to 2,977 s each on 16 vCPUs (AMD EPYC, Intel Xeon).", "r²SCAN relaxation of the stack in our DFT code, 10 runs (250 atoms): 241 to 758 s each on 16 vCPUs (AMD EPYC, Intel Xeon).", "melt, quench and vibrations of the glass with PET-MAD, on its energy's gradient, 6 runs (108 atoms): 2,874 to 3,163 s each on 4 vCPUs (Intel Xeon).", "r²SCAN relaxation of the glass in our DFT code, 6 runs (108 atoms): 190 to 304 s each on 16 vCPUs (AMD EPYC).", "levels of the glass in our DFT code, once with HSE06 and twice with dielectric-dependent PBE0, 6 runs (108 atoms): 334 to 1,108 s each on 16 vCPUs (AMD EPYC, Intel Xeon)."]}